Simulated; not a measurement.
{"material": "amorphous SiO₂/largely crystalline HfO₂ with an oxide layer of 75% Sr and 25% Ta", "family": "dipole layers between amorphous silica and largely crystalline hafnia", "design": {"dopant": "Sr", "codopant": "Ta", "share": 25}, "added_cations_1e14_per_cm2": {"Sr": 5.44, "Ta": 1.81}, "method": "Learned potentials made this structure. NEP89 quenched the two films, and PET-MAD relaxed them, and then, with every mass set to 25 u, melted the middle of the stack at 5000 K, held it at 3200 K for 4.5 ps, cooled it to 1400 K in 9 ps and then to 100 K, and relaxed it. r²SCAN at 500 eV (PAW, Γ point, dipole correction) then relaxed it for up to 12 steps, towards 0.12 eV/Å. Atoms tagged 0 stayed where the potentials put them, and those tagged 2 moved as one body. The undoped stacks' and crystalline oxides' values were calculated beforehand in the DFT code, with the same PAW files. A threshold shift is the vacuum step of a blank, which is the same stack with a layer of HfO₂, less this stack's.", "check_against_measurements": "This method missed its check: for six elements, differences between mean shifts were 0.32 V off, where 0.25 was allowed and predicting no change gives 0.44. That supports a large change's direction, and not its size. The other quantities are unchecked. Measured with Sr alone, in other stacks: the most negative of five caps of unknown dose (Kirsch et al., Applied Physics Letters, 2008), whose shifts were 0.25 to 0.6 V in size (Sivasubramani et al., VLSI Symposium 2007).", "limits": "There is no silicon channel, gate metal or fixed charge, and the layer was put at the interface by hand. The potentials have no explicit long-range electrostatics. PET-MAD's energies favour large dipoles more than r²SCAN's do, so it probably exaggerates differences between layers. The slab's free faces can set its gap. The melt's height is fixed by an assumed volume for each oxide, which the added thickness mostly repeats.", "note": "This is one small glass. Its step scatters from glass to glass by 0.6 to 1.2 V, depending on the layer, so only the mean of many is a prediction. A state's shares are as the DFT code divides it among the atoms, and another division would give other shares.", "zero_of_the_shifts": "The blank only adds HfO₂ to HfO₂, which should shift nothing, yet its vacuum step lies 0.26 ± 0.05 V from that of the stack with no layer, for an unknown cause. So the zero of these shifts is unsure by about that much, and those from the blank were mostly more negative than the measured ones.", "threshold_shift_of_all_cells_V": {"mean": -0.908, "standard_error": 0.078, "cells": 128, "mean_from_the_stack_with_no_layer": -0.643}, "r2SCAN": {"vacuum_step_hafnia_less_silica_eV": -0.105, "slab_gap_eV": 3.826, "highest_filled_state_shares": {"O": 0.95, "Si": 0.0, "Hf": 0.05, "Sr": 0.0, "Ta": 0.0}, "lowest_empty_state_shares": {"O": 0.41, "Si": 0.03, "Hf": 0.0, "Sr": 0.03, "Ta": 0.53}, "threshold_shift_V": -1.585, "largest_force_left_eV_per_angstrom": 0.255, "dopants": {"Sr": {"effective_coordination_number": 5.52, "oxygen_bond_angstrom": 2.532, "share_of_its_oxygens_on_Si": 0.64, "share_of_its_oxygens_on_Hf": 0.44}, "Ta": {"effective_coordination_number": 5.19, "oxygen_bond_angstrom": 1.944, "share_of_its_oxygens_on_Si": 0.18, "share_of_its_oxygens_on_Hf": 0.64}}, "Si_O_Si_bridges": 41, "oxygens_on_one_Si": 14, "O_O_bonds": 0}, "structure_from_the_learned_potentials": {"cell_angstrom": [10.5, 10.5, 29.0], "elements": "O O O O O O O O O Si O O Si Si O Si Si Si O O O O O O O Si O O O O O Si O O O O O O O O O O Si Si Si O Si O O O Si O O O Si Si O O Si Si Si O Si O Si Si O O Si O Si Si O Hf O O O O O O O Hf Hf O O O Hf Hf O Hf O O O Hf Hf O Hf O O O Hf O O O O O O Hf O O O O Hf O O Hf O Hf Hf O O O O Hf O Hf O O O O O Hf O Hf Hf O Hf Hf O Hf O Hf O O Sr O Sr O O O Sr Sr Ta O O Sr Ta O O O Sr O O", "tags": "1001000100101011101011011101100011011110001100100000001011101111101100002221211212211121211222111111121212112122211111221221121112222212212221221111111111111111111", "positions_angstrom": [[2.473, 1.864, 10.765], [7.977, 2.748, 6.76], [0.426, 9.484, 7.342], [4.311, 5.608, 20.016], [2.584, 2.646, 5.632], [4.185, 0.449, 6.094], [9.515, 9.741, 5.155], [1.635, 5.886, 9.828], [2.039, 4.202, 7.659], [7.746, 1.691, 7.955], [1.149, 8.372, 10.829], [6.371, 1.012, 7.499], [2.258, 0.844, 9.459], [0.568, 9.525, 5.716], [6.008, 1.408, 16.168], [5.277, 4.89, 9.524], [1.146, 6.773, 11.102], [9.56, 9.828, 8.13], [5.625, 0.652, 10.108], [1.297, 8.131, 5.218], [8.596, 6.078, 9.991], [3.323, 10.118, 9.616], [8.597, 4.931, 5.518], [7.604, 7.627, 11.687], [7.479, 2.265, 9.434], [2.487, 1.732, 12.484], [0.085, 3.268, 6.13], [7.916, 5.136, 12.464], [5.554, 5.981, 10.725], [8.351, 9.051, 7.374], [9.152, 0.88, 7.96], [5.559, 10.349, 6.751], [2.391, 0.162, 12.891], [10.215, 6.509, 11.863], [2.138, 6.81, 7.394], [0.782, 0.267, 9.781], [9.401, 9.193, 9.611], [6.694, 2.174, 11.915], [3.757, 2.378, 13.224], [9.245, 4.48, 8.102], [2.243, 1.184, 7.785], [7.773, 6.522, 7.469], [8.594, 6.228, 11.599], [6.018, 7.396, 11.357], [9.147, 3.828, 6.594], [1.614, 5.299, 5.336], [6.601, 10.456, 15.653], [8.038, 7.598, 5.133], [1.598, 0.23, 5.383], [6.657, 4.666, 8.729], [1.607, 3.85, 6.14], [4.051, 5.562, 8.652], [10.165, 6.702, 6.498], [6.602, 9.758, 5.612], [6.172, 2.19, 10.428], [1.216, 6.734, 6.059], [10.43, 0.529, 14.836], [0.021, 8.96, 16.309], [4.898, 9.819, 9.515], [2.69, 1.112, 6.215], [9.743, 10.371, 16.168], [5.287, 7.492, 12.807], [0.072, 9.606, 10.663], [5.473, 8.652, 10.501], [0.334, 2.132, 14.734], [8.066, 5.465, 8.65], [5.053, 3.382, 10.116], [9.455, 2.936, 14.927], [8.619, 6.443, 6.097], [5.19, 9.317, 7.983], [2.451, 5.576, 8.407], [8.099, 9.102, 5.763], [5.611, 3.879, 22.05], [4.141, 7.38, 23.437], [2.846, 2.133, 23.812], [4.563, 7.335, 18.237], [5.288, 9.129, 23.863], [7.428, 5.102, 15.438], [9.546, 5.575, 20.058], [8.14, 3.881, 21.86], [7.717, 2.786, 17.765], [6.728, 5.629, 22.341], [1.477, 2.132, 22.337], [9.655, 1.98, 19.827], [9.546, 9.265, 19.77], [2.041, 3.912, 18.204], [1.478, 9.131, 22.335], [8.71, 4.092, 16.436], [0.039, 2.129, 23.864], [5.708, 9.114, 18.483], [6.23, 10.383, 14.092], [2.846, 9.134, 23.81], [2.844, 5.635, 23.811], [4.141, 0.379, 23.44], [3.328, 3.863, 19.756], [7.009, 2.198, 20.157], [8.402, 3.81, 19.616], [4.448, 0.341, 18.158], [1.239, 2.342, 16.098], [5.844, 9.232, 16.411], [0.402, 5.662, 18.544], [2.891, 7.381, 21.853], [1.75, 9.109, 20.176], [5.286, 5.629, 23.863], [1.858, 0.293, 18.293], [8.095, 5.632, 23.816], [9.772, 7.363, 18.282], [8.383, 0.418, 19.794], [0.361, 3.882, 22.051], [6.99, 9.062, 20.255], [0.362, 7.382, 22.05], [0.039, 9.131, 23.863], [9.392, 7.381, 23.443], [7.058, 7.548, 18.221], [7.052, 0.214, 18.348], [5.842, 5.749, 18.578], [6.935, 5.684, 20.269], [5.915, 1.976, 18.22], [4.14, 3.878, 23.441], [8.141, 0.381, 21.858], [1.781, 5.636, 20.178], [8.097, 2.133, 23.818], [8.142, 7.38, 21.858], [0.712, 2.139, 18.4], [7.806, 5.176, 18.083], [6.728, 2.131, 22.343], [4.204, 9.202, 19.988], [9.906, 0.572, 17.623], [4.998, 3.904, 18.198], [2.891, 0.381, 21.854], [5.613, 0.381, 22.05], [9.394, 0.38, 23.441], [0.362, 0.381, 22.047], [1.476, 5.632, 22.337], [3.131, 7.326, 19.747], [5.288, 2.13, 23.867], [6.729, 9.13, 22.34], [0.571, 9.006, 18.442], [5.615, 7.38, 22.049], [9.391, 3.88, 23.444], [8.097, 9.133, 23.815], [8.369, 7.345, 19.772], [2.888, 3.881, 21.856], [0.038, 5.631, 23.865], [7.484, 10.381, 12.123], [4.292, 2.026, 19.868], [6.253, 3.85, 13.603], [3.972, 5.458, 14.526], [9.895, 9.971, 12.045], [2.26, 6.602, 12.315], [3.904, 0.369, 14.789], [2.15, 4.53, 15.847], [3.658, 6.953, 13.562], [1.777, 7.341, 18.213], [1.134, 2.424, 13.334], [8.35, 7.27, 16.178], [3.213, 0.374, 19.693], [8.209, 10.078, 15.78], [3.021, 8.26, 14.625], [1.833, 2.072, 20.132], [0.88, 9.064, 13.665], [10.016, 3.783, 18.268], [10.351, 5.451, 16.459]]}, "structure_after_r2SCAN": {"cell_angstrom": [10.5, 10.5, 29.0], "elements": "O O O O O O O O O Si O O Si Si O Si Si Si O O O O O O O Si O O O O O Si O O O O O O O O O O Si Si Si O Si O O O Si O O O Si Si O O Si Si Si O Si O Si Si O O Si O Si Si O Hf O O O O O O O Hf Hf O O O Hf Hf O Hf O O O Hf Hf O Hf O O O Hf O O O O O O Hf O O O O Hf O O Hf O Hf Hf O O O O Hf O Hf O O O O O Hf O Hf Hf O Hf Hf O Hf O Hf O O Sr O Sr O O O Sr Sr Ta O O Sr Ta O O O Sr O O", "tags": "1001000100101011101011011101100011011110001100100000001011101111101100002221211212211121211222111111121212112122211111221221121112222212212221221111111111111111111", "positions_angstrom": [[2.471, 1.808, 10.678], [7.977, 2.748, 6.76], [0.426, 9.484, 7.342], [4.394, 4.819, 19.162], [2.584, 2.646, 5.632], [4.185, 0.449, 6.094], [9.515, 9.741, 5.155], [1.648, 5.795, 9.83], [2.039, 4.202, 7.659], [7.746, 1.691, 7.955], [1.243, 8.308, 10.65], [6.371, 1.012, 7.499], [2.238, 0.791, 9.405], [0.568, 9.525, 5.716], [5.932, 0.751, 15.628], [5.27, 4.872, 9.502], [1.211, 6.745, 11.06], [9.56, 9.828, 8.13], [5.585, 0.594, 10.092], [1.297, 8.131, 5.218], [8.549, 5.853, 10.106], [3.272, 10.053, 9.56], [8.597, 4.931, 5.518], [7.585, 7.69, 11.51], [7.453, 2.224, 9.446], [2.334, 1.592, 12.359], [0.085, 3.268, 6.13], [8.012, 5.531, 12.873], [5.6, 5.893, 10.744], [8.351, 9.051, 7.374], [9.152, 0.88, 7.96], [5.559, 10.349, 6.751], [2.392, 0.034, 12.765], [10.252, 6.586, 11.801], [2.138, 6.81, 7.394], [0.749, 0.227, 9.691], [9.426, 9.073, 9.542], [6.544, 2.257, 11.871], [3.355, 2.478, 13.26], [9.245, 4.48, 8.102], [2.243, 1.184, 7.785], [7.773, 6.522, 7.469], [8.6, 6.334, 11.653], [5.985, 7.376, 11.349], [9.147, 3.828, 6.594], [1.614, 5.299, 5.336], [6.367, 9.802, 14.987], [8.038, 7.598, 5.133], [1.598, 0.23, 5.383], [6.657, 4.666, 8.729], [1.607, 3.85, 6.14], [4.051, 5.562, 8.652], [10.165, 6.702, 6.498], [6.602, 9.758, 5.612], [6.087, 2.149, 10.367], [1.216, 6.734, 6.059], [10.082, 0.016, 14.295], [-0.178, 8.386, 15.669], [4.845, 9.759, 9.522], [2.69, 1.112, 6.215], [9.459, 9.756, 15.591], [5.343, 7.261, 12.829], [0.123, 9.503, 10.544], [5.284, 8.523, 10.47], [-0.018, 1.604, 14.224], [8.066, 5.465, 8.65], [4.983, 3.337, 9.999], [9.045, 2.319, 14.332], [8.619, 6.443, 6.097], [5.19, 9.317, 7.983], [2.451, 5.576, 8.407], [8.099, 9.102, 5.763], [5.66, 3.063, 21.298], [4.19, 6.563, 22.686], [2.895, 1.316, 23.061], [4.65, 6.53, 17.446], [5.337, 8.313, 23.111], [6.805, 4.497, 15.496], [9.698, 4.789, 19.45], [8.19, 3.064, 21.108], [7.564, 2.284, 17.233], [6.777, 4.813, 21.589], [1.526, 1.316, 21.586], [9.652, 1.266, 19.187], [9.584, 8.495, 18.988], [1.999, 3.139, 17.468], [1.527, 8.315, 21.583], [8.546, 3.513, 15.922], [0.088, 1.313, 23.112], [5.724, 8.328, 17.761], [5.919, 9.933, 13.465], [2.896, 8.318, 23.058], [2.894, 4.819, 23.06], [4.19, -0.437, 22.688], [3.354, 3.124, 18.989], [7.028, 1.374, 19.476], [8.448, 3.082, 19.011], [4.35, -0.383, 17.421], [0.968, 1.685, 15.521], [5.639, 8.543, 15.685], [0.44, 4.858, 17.847], [2.94, 6.565, 21.101], [1.798, 8.379, 19.412], [5.335, 4.812, 23.111], [1.766, -0.459, 17.486], [8.145, 4.816, 23.065], [9.864, 6.569, 17.555], [8.412, -0.373, 19.044], [0.41, 3.066, 21.299], [7.033, 8.24, 19.49], [0.411, 6.565, 21.298], [0.089, 8.315, 23.111], [9.441, 6.564, 22.691], [7.104, 6.854, 17.386], [7.004, -0.526, 17.645], [5.961, 4.926, 17.576], [6.936, 4.809, 19.478], [5.854, 1.236, 17.687], [4.189, 3.062, 22.689], [8.19, -0.435, 21.106], [1.873, 4.824, 19.426], [8.147, 1.316, 23.066], [8.192, 6.564, 21.107], [0.642, 1.397, 17.716], [8.138, 4.716, 17.557], [6.778, 1.315, 21.591], [4.228, 8.414, 19.216], [9.63, -0.012, 17.004], [4.906, 3.085, 17.435], [2.94, -0.435, 21.102], [5.662, -0.435, 21.299], [9.443, -0.437, 22.69], [0.412, -0.435, 21.295], [1.526, 4.816, 21.585], [3.241, 6.497, 18.982], [5.337, 1.314, 23.116], [6.778, 8.314, 21.588], [0.615, 8.18, 17.725], [5.664, 6.564, 21.298], [9.44, 3.064, 22.692], [8.146, 8.317, 23.064], [8.381, 6.464, 18.974], [2.938, 3.065, 21.104], [0.088, 4.815, 23.113], [7.704, 10.616, 12.163], [4.286, 1.234, 19.207], [5.866, 3.931, 13.393], [3.877, 5.306, 14.436], [9.966, 9.826, 11.919], [2.294, 6.633, 12.307], [3.621, 0.166, 14.905], [2.048, 3.794, 14.992], [3.684, 6.902, 13.63], [1.844, 6.538, 17.478], [0.789, 2.112, 12.894], [8.387, 6.617, 15.347], [3.146, -0.417, 18.949], [7.985, 9.384, 15.057], [2.953, 8.177, 14.664], [1.839, 1.24, 19.386], [0.937, 8.73, 13.406], [9.959, 3.032, 17.517], [10.254, 4.705, 15.677]]}, "run_times": ["melt and quench of 2 cells with the learned potential PET-MAD, 64 runs (163 atoms): 2,571 to 5,003 s each on 4 vCPUs (AMD EPYC, Intel Xeon).", "r²SCAN relaxation, 128 runs (163 atoms): 130 to 856 s each on 16 vCPUs (AMD EPYC, Intel Xeon).", "HSE06 single point, 4 runs (163 atoms): 419 to 709 s each on 16 vCPUs (AMD EPYC, Intel Xeon)."]}